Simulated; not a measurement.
{"formula": "Na2MnHf2Te6", "space_group": "C2/m", "property": "magnetic ordering temperature, exchange couplings and magnons", "method": {"name": "r²SCAN+rVV10 fit to collinear orders' energies, with a classical Monte Carlo", "program": "The DFT code and UppASD 6.0.2", "known_error": "On insulators in our tests, it came within a quarter of the measured ordering temperature for 8 of 17, and was mostly too high."}, "notes": ["These values belong to the calculated collinear order, which may well not be the real one, and another order would have others.", "The couplings are from the energies of collinear orders, with the relaxed crystal held. 10 runs were made, in cells of up to 22 atoms. The k-meshes have 30 to 32 points.", "The model leaves out anisotropy, which can hold a collinear order against a small gain.", "The Curie–Weiss temperature is much rougher than an ordering temperature, and can have the wrong sign where couplings compete.", "A coupling's neighbours are the number of such pairs that an atom of its first site has, on average.", "With the same couplings, quantum spins S would have mean-field and Curie–Weiss temperatures (S + 1)/S times as large as these classical ones.", "For Cr, Mn, Fe and Ni, r²SCAN's couplings are about 1.2 to 2.2 times too strong (judging by Alaei et al., arXiv:2504.15764). Classical spins order too low, which partly hides that in the temperature.", "The values leave out spin–orbit coupling.", "The remaining notes are on the crystal's structure and ground state.", "Without a U, the gap in r²SCAN+rVV10 of a compound with moments on an open d shell can be several times too narrow.", "With spin–orbit coupling a gap in r²SCAN+rVV10 is usually too narrow, so it needn't be nearer the real one than the gap without.", "r²SCAN+rVV10 can choose the wrong magnetic order, or give one to a crystal that really has none."], "caution": "Some of these results are doubtful; see the notes after them.", "values": {"neel_temperature_K": null, "mean_field_temperature_K": null, "curie_weiss_temperature_K": -25, "model_keeps_the_order": false, "magnon_bandwidth_meV": null, "mean_spins_with_what_they_induce_μB": {"Mn": 5.0}, "chief_couplings": [{"pair": "Mn–Mn", "distance_Å": 7.12, "neighbours": 2, "spins": "parallel", "J_meV": -1.24}, {"pair": "Mn–Mn", "distance_Å": 7.15, "neighbours": 4, "spins": "opposed", "J_meV": -0.95}, {"pair": "Mn–Mn", "distance_Å": 8.83, "neighbours": 2, "spins": "opposed", "J_meV": -0.09}]}, "structure": {"cell": {"a": 7.119, "b": 12.391, "c": 7.841, "beta": 107.79}, "sites": [["Na", "4g", 0, 0.1647, 0], ["Mn", "2c", 0, 0, 0.5], ["Hf", "4h", 0, 0.3316, 0.5], ["Te", "4i", 0.2649, 0, 0.2796], ["Te", "8j", 0.2442, 0.1669, 0.723]], "relaxed_in": "r²SCAN+rVV10", "starting_structure": "a calculated one from the Alexandria database"}, "ground_state": {"method": "r²SCAN+rVV10", "program": "dft", "energy_above_hull_meV_per_atom": 24, "magnetic_order": "antiferromagnetic"}, "notes_on_the_results": {"notes": ["They are fitted to E = −Σ J e·e over pairs of unit vectors, so a positive J favours parallel spins. There are 4 couplings, out to 8.8 Å, which take in those of longer bonds. Of the couplings, 1 is too small to tell from none, and taken as none. The fit misses the energies by 0.07 meV per spin, where those energies span 4.6 meV per spin. So large a misfit could hide weak couplings that matter, so the results are rough. One of the orders lies 0.63 meV per spin below the calculated order.", "All of one atom's couplings add up to: Mn +1.49 meV. In such a sum each counts as positive where it favours this order. In the model, parallel spins lie 4.0 meV per spin above this order, with the structure held.", "Cooled in UppASD, the model ends in a spiral or canted state, 0.94 meV per spin below this order. That gain is 55.7% of the cooled state's energy. In that state the Mn–Mn pairs at 7.12 Å that are parallel in this order have a mean cosine of −0.65, and the Mn–Mn pairs at 7.15 Å that are opposed in this order have a mean cosine of −0.42.", "In a classical Monte Carlo (UppASD) the cooled state orders at 5.4 K, against 13 K in mean field. Since that state isn't the collinear order that was calculated, neither of its temperatures is given as a value.", "The remaining notes are on the crystal's structure and ground state.", "The ground state's band edges weren't searched for again with spin–orbit coupling, so its gap with that may be too wide."]}, "run_times": {"this_property": ["r²SCAN+rVV10 single point, 10 runs (22 atoms, spin-polarised): from 10 s (30 k-points) to 44 s (32 k-points) on 16 vCPUs, summing to 4.8 min.", "UppASD, classical Heisenberg Monte Carlo temperature scan with the model's ground state (2 spins and 8 couplings per cell, supercells of some thousands of spins): 61 s on 16 vCPUs (AMD EPYC).", "Together these used 93 vCPU-minutes."]}}